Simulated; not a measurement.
{"formula": "FeCo15Ni4", "space_group": "P4/mmm", "property": "plasma frequency and Fermi velocity", "method": {"name": "r²SCAN", "program": "The DFT code and BoltzTraP2 26.3.1", "known_error": "In our tests on 28 metals, its plasma frequencies missed the measured ones by 13% in the median and were mostly too high, most of all in the magnets Fe and FeSn, at 1.7 and 2.6 times the measured."}, "notes": ["BoltzTraP2 interpolated the bands from 4300 irreducible k-points. The sums over the Fermi surface are at 300 K, without spin–orbit coupling. The plasma frequency is Drude's, unscreened. All electrons are taken to have one mean free path λ, which isn't calculated. Correlations that make electrons heavier are left out.", "These are the figures of the magnetic order that is given, and can change much with that order.", "The remaining notes are on the crystal's structure and ground state.", "r²SCAN puts the magnetic metals Cr, Fe and Co too low in energy beside many of their compounds, so one that has been made can seem unstable, most of all where that element is among its competing phases.", "r²SCAN can give a metal moments that are too large, or that the real one lacks, and can choose the wrong order."], "values": {"plasma_frequency_eV": 6.51, "rms_fermi_velocity_1e5_m_per_s": 4.57, "resistivity_times_mean_free_path_1e-16_ohm_m2": 7.86, "lowest_plasma_frequency_eV": 6.37, "highest_plasma_frequency_eV": 6.59, "resistivity_times_mean_free_path_along_best_axis_1e-16_ohm_m2": 7.24, "resistivity_times_mean_free_path_along_worst_axis_1e-16_ohm_m2": 9.51, "spin_polarisation_of_current_percent": 69}, "structure": {"cell": {"a": 3.501, "c": 17.591}, "sites": [["Fe", "1a", 0, 0, 0], ["Co", "1c", 0.5, 0.5, 0], ["Co", "2e", 0, 0.5, 0.5], ["Co", "2h", 0.5, 0.5, 0.2019], ["Co", "2h", 0.5, 0.5, 0.4003], ["Co", "4i", 0, 0.5, 0.1033], ["Co", "4i", 0, 0.5, 0.3013], ["Ni", "2g", 0, 0, 0.201], ["Ni", "2g", 0, 0, 0.4009]], "relaxed_in": "r²SCAN", "starting_structure": "a calculated one from the Alexandria database"}, "ground_state": {"method": "r²SCAN", "program": "dft", "energy_above_hull_meV_per_atom": 37, "magnetic_order": "ferromagnetic"}, "notes_on_the_results": {"notes": ["The plasma frequency is 6.59 eV in the ab plane and 6.37 along c, with a root mean square of 6.51.", "The resistivity times λ is 7.24 × 10⁻¹⁶ Ω m² in the ab plane and 9.51 along c, with a harmonic mean of 7.86.", "The mean plasma frequency is 5.99 eV for the majority spin and 2.56 eV for the minority spin, which add in squares. In these sums the two spins have 0.13 and 0.71 states per eV and atom, with root-mean-square velocities of 10.7 and 1.95 × 10⁵ m/s. With one relaxation time, the current's spin polarisation is 69%, in favour of the majority spin."]}, "run_times": {"this_property": ["r²SCAN single point with band energies, 51 runs (20 atoms, 968 k-points, spin-polarised): from 78 s (bands at 179 k-points) to 3.7 min (bands at 160 k-points) on 16 vCPUs (Intel Xeon), summing to 2.0 h.", "BoltzTraP2, band interpolation and Boltzmann transport, 5 runs (20 atoms): from 40 s (53 bands, 112 irreducible k-points) to 77 s (53 bands, 264 irreducible k-points) on 4 vCPUs (AMD EPYC), summing to 4.8 min.", "BoltzTraP2, band interpolation and Boltzmann transport (20 atoms, 55 bands, 4,300 irreducible k-points): 2.6 min on 32 vCPUs (AMD EPYC).", "Together these used 34 vCPU-hours."]}}